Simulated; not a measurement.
{"property": "segregation of a dopant, solute or vacancy to a planar fault", "host": "Pt", "host_structure": "fcc", "fault": "intrinsic stacking fault on (1 1 1)", "guest": "Cu on a site of Pt", "series": ["Guests on sites of Pt at the intrinsic stacking fault on (1 1 1) in fcc Pt"], "definition": "A segregation energy is that of the cell with the guest at a site, less that with it at the reference, 12.6 Å from the fault's middle. A negative one means that the fault binds the guest.", "method": "r²SCAN, with plane waves and PAW, in a fixed periodic cell of 132 sites, in which the faults lie 25 Å apart and the guest 9.7 Å from its images. The learned potential PET-MAD, which knows no charge, relaxed 15 starts, with the guest or its neighbours pushed off each site. r²SCAN relaxed every atom, from each ideal site, keeping each start's symmetry. The plane waves faded out smoothly about a cutoff of 570 eV, with Gaussian smearing of 0.2 eV, and energies are taken to zero width. It was relaxed on 4×4×1 k-points, and its energy is on 7×7×2. The DFT code's search for lower electronic states ran on each final structure, on the coarser mesh, and included magnetic ones. PBEsol and RPBE repeated the main sites as single points on r²SCAN's structures, at 360 and 360 eV. The structures were scaled by 0.994 for PBEsol and 1.013 for RPBE, which brings the pure host to that functional's own volume. There is no spin–orbit coupling, and no vibration or temperature. Neighbours are listed out to 3.40 Å, or to 1.22 times the nearest one's distance if that is more.", "known_errors": "No segregation energy has been checked directly. The changes that they imply in an intrinsic fault's energy missed their check against four measured alloys of Cu and Ag, with 5 to 10% of solute: all fell, as measured, but the median error was 75% (8 mJ/m²), and the three of Cu fell too far. Wider or longer cells, or denser k-meshes, moved the energies of ten substitutional solutes in nonmagnetic elemental metals by 0.005 eV (5%) on average, and at most by 0.02. Larger cells weren't tried in compounds. A search with three times the starts and no symmetry changed one of 13 cases drawn at random, none of them an interstitial, by over 0.01 eV. That was Ni in TiN, by 0.06, which can leave its site in several directions. A metal's expansion is an estimate, corrected by the finer mesh's stress and a guessed stiffness, and can differ by 0.05 Å from its relaxed structure's.", "segregation_energy_on_the_site_nearest_the_fault's_middle_eV": {"r2SCAN": 0.051, "PBEsol": 0.033, "RPBE": 0.027}, "agreement": "The methods agree on the sign. They span 0.024, or 65% of their mean size.", "lowest_site_near_the_fault": {"height_ang": -3.46, "segregation_energy_eV": {"r2SCAN": -0.024, "PBEsol": -0.022, "RPBE": -0.022}}, "sites": [{"height_ang": -1.17, "segregation_energy_eV": {"r2SCAN": 0.051, "PBEsol": 0.033, "RPBE": 0.027}, "r2SCAN": {"without_the_guest": {"stacking": "hexagonal", "neighbours_ang": "6 Pt at 2.787, 3 Pt at 2.806, 3 Pt at 2.832", "bader_charge_e": -0.01}, "neighbours_ang": "6 Pt at 2.751, 3 Pt at 2.768, 3 Pt at 2.775", "move_off_the_site_ang": 0.03, "bader_charge_e": 0.48, "segregation_on_the_coarser_mesh_eV": 0.051}}, {"height_ang": -3.46, "segregation_energy_eV": {"r2SCAN": -0.024, "PBEsol": -0.022, "RPBE": -0.022}, "r2SCAN": {"without_the_guest": {"stacking": "cubic", "neighbours_ang": "3 Pt at 2.781, 6 Pt at 2.787, 3 Pt at 2.806", "bader_charge_e": 0.01}, "neighbours_ang": "9 Pt at 2.749, 3 Pt at 2.754", "move_off_the_site_ang": 0.02, "bader_charge_e": 0.49, "segregation_on_the_coarser_mesh_eV": -0.034}}, {"height_ang": -5.73, "segregation_energy_eV": {"r2SCAN": -0.022}, "r2SCAN": {"without_the_guest": {"stacking": "cubic", "neighbours_ang": "6 Pt at 2.783, 6 Pt at 2.787", "bader_charge_e": 0.0}, "neighbours_ang": "6 Pt at 2.736, 6 Pt at 2.749", "move_off_the_site_ang": 0.0, "bader_charge_e": 0.49, "segregation_on_the_coarser_mesh_eV": -0.044}}, {"height_ang": -10.28, "segregation_energy_eV": {"r2SCAN": -0.001}, "r2SCAN": {"without_the_guest": {"stacking": "cubic", "neighbours_ang": "12 Pt at 2.787", "bader_charge_e": 0.0}, "neighbours_ang": "6 Pt at 2.742, 6 Pt at 2.750", "move_off_the_site_ang": 0.0, "bader_charge_e": 0.48, "segregation_on_the_coarser_mesh_eV": -0.005}}, {"height_ang": -12.56, "role": "the reference", "stands_at_eV": 0.0, "r2SCAN": {"without_the_guest": {"stacking": "cubic", "neighbours_ang": "12 Pt at 2.787", "bader_charge_e": 0.0}, "neighbours_ang": "6 Pt at 2.743, 6 Pt at 2.750", "move_off_the_site_ang": 0.0, "bader_charge_e": 0.48}}], "change_in_the_fault's_energy_for_each_percent_of_those_sites_mJ_per_m2": {"about": "It's an estimate for dilute guests spread at random, with no segregation. One part sums the energies on the 6 atomic planes of Pt nearest the fault, and is uncertain by about 0.7, from the reference alone. The other is from the fault's own stress, as each per cent changes the lattice by −0.071%, taken as alike along all axes.", "r2SCAN": -2.7, "its_parts": {"from_the_sites": 0.2, "from_the_lattice": -2.9}}, "relaxation_volume_at_the_reference_from_the_cell's_pressure_r2SCAN_ang3": -3.3, "clean_fault_r2SCAN": {"energy_mJ_per_m2": 336, "expansion_along_the_normal_ang": 0.08, "volume_for_each_site_ang3": 15.36}, "perfect_crystal_r2SCAN": {"space_group": "Fm-3m (225)", "unstrained_cell_to_which_the_indices_refer": {"a_ang": 3.942, "b_ang": 3.942, "c_ang": 3.942, "alpha": 90.0, "beta": 90.0, "gamma": 90.0}, "bulk_modulus_at_fixed_shape_and_sites_GPa": 271}, "structures_r2SCAN": {"about": "The atoms are those nearest the guest, in Å from it, with z along the fault's normal.", "cell_ang": [[8.361, -4.827, 0.0], [0.0, 9.655, 0.0], [0.0, 0.0, 25.116]], "at_a_height_of_-1.17_ang": ["Cu 0.000 0.000 0.000", "Pt 1.368 2.386 -0.021", "Pt 2.750 -0.009 -0.021", "Pt -1.383 -2.378 -0.021", "Pt 1.383 -2.378 -0.021", "Pt -2.750 -0.009 -0.021", "Pt -1.368 2.386 -0.021", "Pt 1.374 0.793 -2.269", "Pt 0.000 -1.586 -2.269", "Pt -1.374 0.793 -2.269", "Pt 1.388 0.801 2.265", "Pt 0.000 -1.603 2.265", "Pt -1.388 0.801 2.265", "Pt -2.796 -1.614 2.298", "Pt 2.796 -1.614 2.298", "Pt 0.000 3.229 2.298", "Pt -2.802 -1.618 -2.313", "Pt 2.802 -1.618 -2.313", "Pt 0.000 3.236 -2.313", "Pt 0.000 0.000 4.571", "Pt 4.171 2.408 -0.028", "Pt 0.000 -4.816 -0.028", "Pt -4.171 2.408 -0.028", "Pt -1.393 -0.804 -4.552", "Pt 0.000 1.608 -4.552", "Pt 1.393 -0.804 -4.552", "Pt 2.776 3.216 2.297", "Pt 4.173 0.796 2.297", "Pt -1.397 -4.012 2.297", "Pt 1.397 -4.012 2.297"], "at_the_reference": ["Cu 0.000 0.000 0.000", "Pt 1.374 0.793 -2.237", "Pt -1.374 -0.793 2.237", "Pt 1.374 -0.793 2.237", "Pt 0.000 -1.587 -2.237", "Pt 0.000 1.587 2.237", "Pt -1.374 0.793 -2.237", "Pt 1.375 2.382 0.000", "Pt 2.750 0.000 0.000", "Pt -1.375 -2.382 0.000", "Pt 1.375 -2.382 0.000", "Pt -2.750 0.000 0.000", "Pt -1.375 2.382 0.000", "Pt 2.799 1.616 2.268", "Pt -2.799 -1.616 -2.268", "Pt 0.000 -3.232 2.268", "Pt 2.799 -1.616 -2.268", "Pt -2.799 1.616 2.268", "Pt 0.000 3.232 -2.268", "Pt 1.393 0.804 4.525", "Pt -1.393 -0.804 -4.525", "Pt 0.000 -1.608 4.525", "Pt 1.393 -0.804 -4.525", "Pt -1.393 0.804 4.525", "Pt 0.000 1.608 -4.525", "Pt -4.165 -0.793 2.266", "Pt 2.769 3.211 -2.266", "Pt -2.769 -3.211 2.266", "Pt 4.165 0.793 -2.266", "Pt -1.396 -4.004 -2.266"]}, "run_times": ["r²SCAN relaxation of the perfect crystal, in the DFT code (1 atoms): 16 s on 8 vCPUs (AMD EPYC).", "r²SCAN relaxation of a fault, with single points of it and of the perfect crystal, in the DFT code (11 atoms): 445 s on 16 vCPUs (AMD EPYC).", "a search of a guest's sites and forms on the learned potential PET-MAD (132 atoms): 54 s on 16 vCPUs (Intel Xeon).", "r²SCAN runs of the wide cell without a guest, in the DFT code, 2 runs (132 atoms): 130 to 540 s each on 16 vCPUs (AMD EPYC, AMD EPYC 9755).", "r²SCAN relaxation and single point of a guest at one site, in the DFT code, 5 runs (132 atoms): 1,792 to 3,068 s each on 16 vCPUs (AMD EPYC 9755, Intel Xeon 6975P-C).", "PBEsol search for the perfect crystal's volume, in the DFT code (1 atoms): 5 s on 8 vCPUs (AMD EPYC).", "PBEsol single points on r²SCAN's structures, in the DFT code, 3 runs (132 atoms): 422 to 964 s each on 16 vCPUs (AMD EPYC 9755, Intel Xeon 6975P-C).", "RPBE search for the perfect crystal's volume, in the DFT code (1 atoms): 5 s on 8 vCPUs (AMD EPYC).", "RPBE single points on r²SCAN's structures, in the DFT code, 3 runs (132 atoms): 417 to 1,005 s each on 16 vCPUs (Intel Xeon 6975P-C)."]}